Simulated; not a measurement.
{"material": "amorphous Er₂Si₂O₇ on GaN", "family": "amorphous insulators on GaN and silicon carbide", "design": {"channel": "GaN", "host": "Er", "guest": "Si", "share": 0.5, "nitrogen": 0}, "what": "one periodic stack of amorphous Er₂Si₂O₇ and GaN(0001), with two interfaces", "formula": "Er20Ga120H18N120O79Si20", "method": "Quenched from the melt with the learned potential PET-MAD, and partly relaxed in r²SCAN (our DFT code) with the channel's inner planes held. The barriers use this stack's line-up, HSE06 edges for the channel, and dielectric-dependent PBE0 edges for the vibrating glass. The channel is two mirrored halves, whose backs are capped with hydrogen and face each other across a gap.", "check_against_measurements": {"summary": "Barriers for holes were compared with 18 photoemission values from three groups, mostly of simple oxides on GaN. A change of insulator within one group's values was 0.63 eV off, against 1.03 eV for predicting no change, but among the metal oxides alone it was hardly better than predicting no change. Barriers for electrons failed the same check (1.6 eV off, no better than no change), and oxynitrides, the interface's own dipole and the other properties are unchecked.", "properties": {"barrier for holes": {"bar": "missed, with an error in a change of 0.63 eV, where 0.5 was allowed and predicting no change gives 1.03", "least_change_taken_as_resolved": "0.65 eV"}}, "failed": {"barrier for electrons": "an error in a change of 1.63 eV, against a bar of 0.50 and 1.60 for predicting no change"}}, "known_limit": "Against 12 measured cases on GaN and SiC, ten of this method's conduction edges were within about 0.8 eV, as often high as low. MgO's was about 3 eV too low, and that of an oxide of Al and Ti 1.5 eV too high. So a change in the barrier for electrons between insulators was no better than predicting none. Where our DFT code holds a lanthanide's 4f shell in the core, it uses pslibrary's PAW files with an added f projector. That projector was set by agreement with VASP, so a repeat in VASP isn't wholly independent.", "caveats": ["The learned potential treated Er as Y. DFT has Er with its 4f shell in the core, so the edges leave out any 4f levels.", "By our own rule, a cell is partly crystallised if its cations' strongest Bragg peak is over half a perfect crystal's. Glassy ones have 0.15 to 0.4 of it, and some lie between.", "The hybrid's gaps of these glasses can miss those of real films by about 2 eV either way. Silica's is 9.9 eV against a measured 8.9 (Afanas'ev and Stesmans, 2000), and MgO's barriers on GaN are 2.3 eV for holes and 0.1 for electrons, against a measured 1.2 and 2.8 (Supardan and colleagues, 2019)."], "against_photoemission": "This very pair wasn't compared. In the check's SiO₂ on GaN, the barrier for holes is within 0.1 eV of the median of 2 series of measurements (whose values span 1.2 eV). This design may miss by another amount.", "quench_ps": 13.8, "partly_crystallised": false, "strongest_bragg_peak_of_the_cations": 0.206, "barriers_ev": {"electrons": 2.59, "holes": 1.558}, "r2scan_gap_at_one_k_point_ev": 2.37, "largest_force_left_ev_angstrom": 0.321, "structure_from_learned_potential": {"lattice_angstrom": [[9.567, 5.524, 0.0], [-9.567, 5.524, 0.0], [0.0, 0.0, 46.207]], "sites_fractional": [["Ga", 0.9948, 0.496, 0.6092], ["Ga", 0.1582, 0.8309, 0.6121], ["Ga", 0.9964, 0.9975, 0.6085], ["Ga", 0.1651, 0.3323, 0.6043], ["Ga", 0.3285, 0.6624, 0.6091], ["Ga", 0.3311, 0.1649, 0.6072], ["Ga", 0.4946, 0.4973, 0.6037], ["Ga", 0.6628, 0.8321, 0.6064], ["Ga", 0.5006, 0.9933, 0.6102], ["Ga", 0.6634, 0.3323, 0.6054], ["Ga", 0.8233, 0.6631, 0.6071], ["Ga", 0.8332, 0.1657, 0.6033], ["N", 0.1611, 0.6671, 0.5955], ["N", 0.3315, 0.9956, 0.5968], ["N", 0.165, 0.1622, 0.5932], ["N", 0.3294, 0.4983, 0.592], ["N", 0.4945, 0.8289, 0.5935], ["N", 0.4953, 0.3287, 0.5919], ["N", 0.6607, 0.6657, 0.5922], ["N", 0.8313, 0.996, 0.5925], ["N", 0.6621, 0.163, 0.5938], ["N", 0.8305, 0.4987, 0.5934], ["N", 0.9948, 0.8312, 0.5946], ["N", 0.999, 0.3358, 0.5918], ["Ga", 0.1658, 0.6671, 0.5526], ["Ga", 0.3329, 0.9984, 0.5526], ["Ga", 0.1664, 0.1655, 0.551], ["Ga", 0.3328, 0.5007, 0.5504], ["Ga", 0.4988, 0.8325, 0.5515], ["Ga", 0.4991, 0.3322, 0.5502], ["Ga", 0.6666, 0.6672, 0.5504], ["Ga", 0.8336, 0.9987, 0.5506], ["Ga", 0.665, 0.1655, 0.5511], ["Ga", 0.834, 0.5003, 0.5512], ["Ga", 0.0001, 0.8333, 0.552], ["Ga", 0.0003, 0.335, 0.5503], ["N", 0.0, 0.5, 0.5372], ["N", 0.1667, 0.8333, 0.5372], ["N", 0.0, 0.0, 0.5372], ["N", 0.1667, 0.3333, 0.5372], ["N", 0.3333, 0.6667, 0.5372], ["N", 0.3333, 0.1667, 0.5372], ["N", 0.5, 0.5, 0.5372], ["N", 0.6667, 0.8333, 0.5372], ["N", 0.5, 0.0, 0.5372], ["N", 0.6667, 0.3333, 0.5372], ["N", 0.8333, 0.6667, 0.5372], ["N", 0.8333, 0.1667, 0.5372], ["Ga", 0.0, 0.5, 0.4948], ["Ga", 0.1667, 0.8333, 0.4948], ["Ga", 0.0, 0.0, 0.4948], ["Ga", 0.1667, 0.3333, 0.4948], ["Ga", 0.3333, 0.6667, 0.4948], ["Ga", 0.3333, 0.1667, 0.4948], ["Ga", 0.5, 0.5, 0.4948], ["Ga", 0.6667, 0.8333, 0.4948], ["Ga", 0.5, 0.0, 0.4948], ["Ga", 0.6667, 0.3333, 0.4948], ["Ga", 0.8333, 0.6667, 0.4948], ["Ga", 0.8333, 0.1667, 0.4948], ["N", 0.1667, 0.6667, 0.4809], ["N", 0.3333, 1.0, 0.4809], ["N", 0.1667, 0.1667, 0.4809], ["N", 0.3333, 0.5, 0.4809], ["N", 0.5, 0.8333, 0.4809], ["N", 0.5, 0.3333, 0.4809], ["N", 0.6667, 0.6667, 0.4809], ["N", 0.8333, 1.0, 0.4809], ["N", 0.6667, 0.1667, 0.4809], ["N", 0.8333, 0.5, 0.4809], ["N", 0.0, 0.8333, 0.4809], ["N", 1.0, 0.3333, 0.4809], ["Ga", 0.1667, 0.6667, 0.4386], ["Ga", 0.3333, 1.0, 0.4386], ["Ga", 0.1667, 0.1667, 0.4386], ["Ga", 0.3333, 0.5, 0.4386], ["Ga", 0.5, 0.8333, 0.4386], ["Ga", 0.5, 0.3333, 0.4386], ["Ga", 0.6667, 0.6667, 0.4386], ["Ga", 0.8333, 1.0, 0.4386], ["Ga", 0.6667, 0.1667, 0.4386], ["Ga", 0.8333, 0.5, 0.4386], ["Ga", 0.0, 0.8333, 0.4386], ["Ga", 1.0, 0.3333, 0.4386], ["N", 0.0, 0.5, 0.4247], ["N", 0.1667, 0.8333, 0.4247], ["N", 0.0, 0.0, 0.4247], ["N", 0.1667, 0.3333, 0.4247], ["N", 0.3333, 0.6667, 0.4247], ["N", 0.3333, 0.1667, 0.4247], ["N", 0.5, 0.5, 0.4247], ["N", 0.6667, 0.8333, 0.4247], ["N", 0.5, 0.0, 0.4247], ["N", 0.6667, 0.3333, 0.4247], ["N", 0.8333, 0.6667, 0.4247], ["N", 0.8333, 0.1667, 0.4247], ["Ga", 0.0, 0.5, 0.3824], ["Ga", 0.1667, 0.8333, 0.3824], ["Ga", 0.0, 0.0, 0.3824], ["Ga", 0.1667, 0.3333, 0.3824], ["Ga", 0.3333, 0.6667, 0.3824], ["Ga", 0.3333, 0.1667, 0.3824], ["Ga", 0.5, 0.5, 0.3824], ["Ga", 0.6667, 0.8333, 0.3824], ["Ga", 0.5, 0.0, 0.3824], ["Ga", 0.6667, 0.3333, 0.3824], ["Ga", 0.8333, 0.6667, 0.3824], ["Ga", 0.8333, 0.1667, 0.3824], ["N", 0.1667, 0.6667, 0.3685], ["N", 0.3333, 1.0, 0.3685], ["N", 0.1667, 0.1667, 0.3685], ["N", 0.3333, 0.5, 0.3685], ["N", 0.5, 0.8333, 0.3685], ["N", 0.5, 0.3333, 0.3685], ["N", 0.6667, 0.6667, 0.3685], ["N", 0.8333, 1.0, 0.3685], ["N", 0.6667, 0.1667, 0.3685], ["N", 0.8333, 0.5, 0.3685], ["N", 0.0, 0.8333, 0.3685], ["N", 1.0, 0.3333, 0.3685], ["H", 0.3333, 1.0, 0.3465], ["H", 0.1667, 0.1667, 0.3465], ["H", 0.3333, 0.5, 0.3465], ["H", 0.5, 0.8333, 0.3465], ["H", 0.6667, 0.6667, 0.3465], ["H", 0.6667, 0.1667, 0.3465], ["H", 0.8333, 0.5, 0.3465], ["H", 0.0, 0.8333, 0.3465], ["H", 1.0, 0.3333, 0.3465], ["Ga", 0.9994, 0.506, 0.0017], ["Ga", 0.1686, 0.8383, 0.9991], ["Ga", 0.0024, 0.0036, 0.9992], ["Ga", 0.1676, 0.3383, 0.0013], ["Ga", 0.3312, 0.6688, 0.0018], ["Ga", 0.3333, 0.1702, 0.9989], ["Ga", 0.4954, 0.4985, 0.0033], ["Ga", 0.6615, 0.8302, 0.0002], ["Ga", 0.5074, 0.0021, 0.0011], ["Ga", 0.6626, 0.3322, 0.9979], ["Ga", 0.8317, 0.6732, 0.9986], ["Ga", 0.8375, 0.175, 0.0004], ["N", 0.1665, 0.6712, 0.0142], ["N", 0.3373, 0.0047, 0.0127], ["N", 0.1684, 0.1711, 0.0136], ["N", 0.3296, 0.5027, 0.0158], ["N", 0.4989, 0.8321, 0.0154], ["N", 0.4998, 0.3334, 0.014], ["N", 0.6653, 0.6664, 0.0147], ["N", 0.8312, 0.0015, 0.0117], ["N", 0.6709, 0.1726, 0.014], ["N", 0.8287, 0.5019, 0.0122], ["N", 0.0019, 0.8375, 0.0136], ["N", 0.0013, 0.3388, 0.015], ["Ga", 0.167, 0.6676, 0.0565], ["Ga", 0.3337, 0.0006, 0.0555], ["Ga", 0.1674, 0.167, 0.056], ["Ga", 0.3324, 0.5003, 0.0572], ["Ga", 0.5001, 0.833, 0.0569], ["Ga", 0.5003, 0.3327, 0.0562], ["Ga", 0.6672, 0.6669, 0.0565], ["Ga", 0.8331, 0.0001, 0.0555], ["Ga", 0.6674, 0.1679, 0.0561], ["Ga", 0.8317, 0.5001, 0.0554], ["Ga", 0.0005, 0.8338, 0.0557], ["Ga", 0.0004, 0.334, 0.0567], ["N", 0.0, 0.5, 0.0701], ["N", 0.1667, 0.8333, 0.0701], ["N", 0.0, 0.0, 0.0701], ["N", 0.1667, 0.3333, 0.0701], ["N", 0.3333, 0.6667, 0.0701], ["N", 0.3333, 0.1667, 0.0701], ["N", 0.5, 0.5, 0.0701], ["N", 0.6667, 0.8333, 0.0701], ["N", 0.5, 0.0, 0.0701], ["N", 0.6667, 0.3333, 0.0701], ["N", 0.8333, 0.6667, 0.0701], ["N", 0.8333, 0.1667, 0.0701], ["Ga", 0.0, 0.5, 0.1124], ["Ga", 0.1667, 0.8333, 0.1124], ["Ga", 0.0, 0.0, 0.1124], ["Ga", 0.1667, 0.3333, 0.1124], ["Ga", 0.3333, 0.6667, 0.1124], ["Ga", 0.3333, 0.1667, 0.1124], ["Ga", 0.5, 0.5, 0.1124], ["Ga", 0.6667, 0.8333, 0.1124], ["Ga", 0.5, 0.0, 0.1124], ["Ga", 0.6667, 0.3333, 0.1124], ["Ga", 0.8333, 0.6667, 0.1124], ["Ga", 0.8333, 0.1667, 0.1124], ["N", 0.1667, 0.6667, 0.1263], ["N", 0.3333, 1.0, 0.1263], ["N", 0.1667, 0.1667, 0.1263], ["N", 0.3333, 0.5, 0.1263], ["N", 0.5, 0.8333, 0.1263], ["N", 0.5, 0.3333, 0.1263], ["N", 0.6667, 0.6667, 0.1263], ["N", 0.8333, 1.0, 0.1263], ["N", 0.6667, 0.1667, 0.1263], ["N", 0.8333, 0.5, 0.1263], ["N", 0.0, 0.8333, 0.1263], ["N", 1.0, 0.3333, 0.1263], ["Ga", 0.1667, 0.6667, 0.1686], ["Ga", 0.3333, 1.0, 0.1686], ["Ga", 0.1667, 0.1667, 0.1686], ["Ga", 0.3333, 0.5, 0.1686], ["Ga", 0.5, 0.8333, 0.1686], ["Ga", 0.5, 0.3333, 0.1686], ["Ga", 0.6667, 0.6667, 0.1686], ["Ga", 0.8333, 1.0, 0.1686], ["Ga", 0.6667, 0.1667, 0.1686], ["Ga", 0.8333, 0.5, 0.1686], ["Ga", 0.0, 0.8333, 0.1686], ["Ga", 1.0, 0.3333, 0.1686], ["N", 0.0, 0.5, 0.1825], ["N", 0.1667, 0.8333, 0.1825], ["N", 0.0, 0.0, 0.1825], ["N", 0.1667, 0.3333, 0.1825], ["N", 0.3333, 0.6667, 0.1825], ["N", 0.3333, 0.1667, 0.1825], ["N", 0.5, 0.5, 0.1825], ["N", 0.6667, 0.8333, 0.1825], ["N", 0.5, 0.0, 0.1825], ["N", 0.6667, 0.3333, 0.1825], ["N", 0.8333, 0.6667, 0.1825], ["N", 0.8333, 0.1667, 0.1825], ["Ga", 0.0, 0.5, 0.2248], ["Ga", 0.1667, 0.8333, 0.2248], ["Ga", 0.0, 0.0, 0.2248], ["Ga", 0.1667, 0.3333, 0.2248], ["Ga", 0.3333, 0.6667, 0.2248], ["Ga", 0.3333, 0.1667, 0.2248], ["Ga", 0.5, 0.5, 0.2248], ["Ga", 0.6667, 0.8333, 0.2248], ["Ga", 0.5, 0.0, 0.2248], ["Ga", 0.6667, 0.3333, 0.2248], ["Ga", 0.8333, 0.6667, 0.2248], ["Ga", 0.8333, 0.1667, 0.2248], ["N", 0.1667, 0.6667, 0.2387], ["N", 0.3333, 1.0, 0.2387], ["N", 0.1667, 0.1667, 0.2387], ["N", 0.3333, 0.5, 0.2387], ["N", 0.5, 0.8333, 0.2387], ["N", 0.5, 0.3333, 0.2387], ["N", 0.6667, 0.6667, 0.2387], ["N", 0.8333, 1.0, 0.2387], ["N", 0.6667, 0.1667, 0.2387], ["N", 0.8333, 0.5, 0.2387], ["N", 0.0, 0.8333, 0.2387], ["N", 1.0, 0.3333, 0.2387], ["H", 0.3333, 1.0, 0.2608], ["H", 0.1667, 0.1667, 0.2608], ["H", 0.3333, 0.5, 0.2608], ["H", 0.5, 0.8333, 0.2608], ["H", 0.6667, 0.6667, 0.2608], ["H", 0.6667, 0.1667, 0.2608], ["H", 0.8333, 0.5, 0.2608], ["H", 0.0, 0.8333, 0.2608], ["H", 1.0, 0.3333, 0.2608], ["O", 0.8585, 0.1688, 0.6425], ["Er", 0.7617, 0.2406, 0.6783], ["Si", 0.7863, 0.7372, 0.7344], ["O", 0.0069, 0.0354, 0.6485], ["O", 0.8123, 0.3565, 0.7907], ["O", 0.8361, 0.9968, 0.9222], ["O", 0.5819, 0.3719, 0.8036], ["O", 0.2998, 0.2408, 0.7639], ["O", 0.0419, 0.391, 0.9146], ["O", 0.1477, 0.0802, 0.7191], ["O", 0.4921, 0.4688, 0.6433], ["Si", 0.7609, 0.2112, 0.8615], ["O", 0.1166, 0.1477, 0.9079], ["Si", 0.6213, 0.3518, 0.7104], ["O", 0.7544, 0.0444, 0.8011], ["O", 0.9773, 0.8803, 0.9108], ["O", 0.6159, 0.6236, 0.7332], ["O", 0.9942, 0.2229, 0.6892], ["O", 0.5838, 0.7799, 0.8587], ["Si", 0.4751, 0.6391, 0.9507], ["Er", 0.945, 0.6456, 0.6734], ["O", 0.4995, 0.8432, 0.7936], ["O", 0.5518, 0.8896, 0.9085], ["O", 0.1263, 0.8406, 0.6517], ["Er", 0.0692, 0.0088, 0.8658], ["Si", 0.5854, 0.4984, 0.8239], ["O", 0.1252, 0.8184, 0.7323], ["Si", 0.2677, 0.3689, 0.8442], ["O", 0.0297, 0.1541, 0.7638], ["Si", 0.6643, 0.282, 0.806], ["O", 0.4467, 0.4913, 0.9648], ["O", 0.1733, 0.6603, 0.8449], ["O", 0.6262, 0.7688, 0.9612], ["Si", 0.2192, 0.7612, 0.7166], ["O", 0.885, 0.7046, 0.757], ["O", 0.1001, 0.615, 0.7022], ["Er", 0.865, 0.0976, 0.7283], ["Si", 0.4822, 0.223, 0.939], ["O", 0.6273, 0.2928, 0.958], ["O", 0.5561, 0.1969, 0.6978], ["O", 0.0991, 0.9671, 0.7726], ["O", 0.6733, 0.0435, 0.8628], ["O", 0.1918, 0.4393, 0.8256], ["O", 0.1687, 0.2023, 0.8395], ["Er", 0.9835, 0.1725, 0.8107], ["O", 0.1512, 0.3593, 0.9611], ["O", 0.7567, 0.2715, 0.8933], ["O", 0.3672, 0.566, 0.7672], ["O", 0.6808, 0.2762, 0.842], ["Si", 0.9974, 0.1726, 0.6569], ["O", 0.0335, 0.0333, 0.9608], ["Er", 0.4825, 0.4376, 0.7635], ["O", 0.1824, 0.7229, 0.8996], ["Si", 0.0177, 0.3716, 0.9486], ["Si", 0.5479, 0.8884, 0.8736], ["O", 0.6579, 0.8282, 0.6468], ["O", 0.4876, 0.6077, 0.9174], ["O", 0.5324, 0.9799, 0.6495], ["Si", 0.1513, 0.1152, 0.7534], ["O", 0.3995, 0.8744, 0.8645], ["O", 0.1804, 0.8275, 0.9596], ["Er", 0.2422, 0.0179, 0.684], ["Si", 0.2407, 0.5328, 0.7444], ["Si", 0.6085, 0.0091, 0.7847], ["O", 0.427, 0.4203, 0.8364], ["O", 0.7799, 0.8734, 0.745], ["O", 0.6314, 0.0072, 0.7504], ["O", 0.3538, 0.6754, 0.9603], ["O", 0.5245, 0.7705, 0.6927], ["O", 0.9754, 0.4809, 0.6494], ["O", 0.8029, 0.5933, 0.9065], ["O", 0.9111, 0.9682, 0.8335], ["O", 0.2988, 0.7109, 0.7399], ["O", 0.8736, 0.2305, 0.9602], ["O", 0.9186, 0.2713, 0.8498], ["Er", 0.2973, 0.354, 0.9235], ["O", 0.4817, 0.328, 0.9135], ["Er", 0.5371, 0.7839, 0.7405], ["O", 0.7843, 0.4525, 0.6994], ["O", 0.174, 0.8984, 0.8599], ["Er", 0.8834, 0.4503, 0.7485], ["Er", 0.6976, 0.8324, 0.8193], ["O", 0.3476, 0.195, 0.9587], ["Si", 0.9945, 0.023, 0.9274], ["O", 0.2547, 0.4676, 0.7153], ["Er", 0.1641, 0.4838, 0.674], ["Er", 0.2424, 0.6503, 0.7995], ["Si", 0.5015, 0.3373, 0.6573], ["Er", 0.666, 0.4132, 0.8849], ["O", 0.3192, 0.6289, 0.6471], ["O", 0.8385, 0.2745, 0.7252], ["O", 0.6942, 0.5519, 0.8494], ["Si", 0.229, 0.7939, 0.8668], ["O", 0.3572, 0.191, 0.6498], ["O", 0.7887, 0.6481, 0.6459], ["O", 0.5261, 0.4041, 0.6908], ["O", 0.5471, 0.9846, 0.9637], ["O", 0.6343, 0.3241, 0.6455], ["Si", 0.0579, 0.8095, 0.7642], ["Er", 0.7372, 0.7471, 0.9211], ["Er", 0.363, 0.8648, 0.9341], ["O", 0.3247, 0.8878, 0.6973], ["O", 0.4704, 0.09, 0.9218], ["Er", 0.0951, 0.4639, 0.8708], ["O", 0.835, 0.7397, 0.7014], ["O", 0.1388, 0.3103, 0.6439], ["Si", 0.5962, 0.9027, 0.6695], ["O", 0.1016, 0.486, 0.7634], ["O", 0.6053, 0.6139, 0.8002], ["O", 0.8414, 0.6999, 0.9596], ["O", 0.7144, 0.0232, 0.69], ["O", 0.1061, 0.7292, 0.7858], ["Er", 0.9964, 0.688, 0.932], ["O", 0.2591, 0.411, 0.8778], ["Er", 0.628, 0.6474, 0.6756], ["O", 0.5627, 0.121, 0.7958], ["O", 0.6297, 0.3803, 0.7445], ["O", 0.0085, 0.5069, 0.9608], ["Er", 0.6964, 0.0985, 0.9292]]}, "structure_after_r2scan": {"lattice_angstrom": [[9.567, 5.524, 0.0], [-9.567, 5.524, 0.0], [0.0, 0.0, 46.207]], "sites_fractional": [["Ga", 0.9979, 0.4959, 0.6095], ["Ga", 0.1605, 0.8313, 0.6118], ["Ga", 0.001, 0.9992, 0.6083], ["Ga", 0.1692, 0.3345, 0.6032], ["Ga", 0.3336, 0.664, 0.6085], ["Ga", 0.3363, 0.167, 0.6076], ["Ga", 0.4981, 0.4985, 0.6048], ["Ga", 0.6672, 0.8325, 0.6069], ["Ga", 0.506, 0.9938, 0.6112], ["Ga", 0.6674, 0.3325, 0.6059], ["Ga", 0.8274, 0.6635, 0.6079], ["Ga", 0.8362, 0.1668, 0.6035], ["N", 0.1644, 0.6675, 0.5956], ["N", 0.3358, 0.9968, 0.5974], ["N", 0.1693, 0.1631, 0.5932], ["N", 0.3346, 0.4996, 0.5917], ["N", 0.5003, 0.8311, 0.5936], ["N", 0.4992, 0.3304, 0.5924], ["N", 0.6645, 0.6659, 0.5928], ["N", 0.8354, 0.9973, 0.5929], ["N", 0.6651, 0.1633, 0.5939], ["N", 0.8338, 0.4994, 0.5937], ["N", 0.9971, 0.8322, 0.5946], ["N", 0.0019, 0.3365, 0.5915], ["Ga", 0.166, 0.667, 0.5527], ["Ga", 0.3337, 0.9984, 0.5529], ["Ga", 0.167, 0.1654, 0.5509], ["Ga", 0.3339, 0.5011, 0.5503], ["Ga", 0.4998, 0.8331, 0.5516], ["Ga", 0.4996, 0.3327, 0.5505], ["Ga", 0.667, 0.6672, 0.5509], ["Ga", 0.8339, 0.9988, 0.5508], ["Ga", 0.6652, 0.1654, 0.5513], ["Ga", 0.8343, 0.5005, 0.5515], ["Ga", 1.0, 0.8332, 0.552], ["Ga", 0.0003, 0.3352, 0.5502], ["N", 0.0, 0.5, 0.5372], ["N", 0.1667, 0.8333, 0.5372], ["N", 0.0, 0.0, 0.5372], ["N", 0.1667, 0.3333, 0.5372], ["N", 0.3333, 0.6667, 0.5372], ["N", 0.3333, 0.1667, 0.5372], ["N", 0.5, 0.5, 0.5372], ["N", 0.6667, 0.8333, 0.5372], ["N", 0.5, 0.0, 0.5372], ["N", 0.6667, 0.3333, 0.5372], ["N", 0.8333, 0.6667, 0.5372], ["N", 0.8333, 0.1667, 0.5372], ["Ga", 0.0, 0.5, 0.4948], ["Ga", 0.1667, 0.8333, 0.4948], ["Ga", 0.0, 0.0, 0.4948], ["Ga", 0.1667, 0.3333, 0.4948], ["Ga", 0.3333, 0.6667, 0.4948], ["Ga", 0.3333, 0.1667, 0.4948], ["Ga", 0.5, 0.5, 0.4948], ["Ga", 0.6667, 0.8333, 0.4948], ["Ga", 0.5, 0.0, 0.4948], ["Ga", 0.6667, 0.3333, 0.4948], ["Ga", 0.8333, 0.6667, 0.4948], ["Ga", 0.8333, 0.1667, 0.4948], ["N", 0.1667, 0.6667, 0.4809], ["N", 0.3333, 1.0, 0.4809], ["N", 0.1667, 0.1667, 0.4809], ["N", 0.3333, 0.5, 0.4809], ["N", 0.5, 0.8333, 0.4809], ["N", 0.5, 0.3333, 0.4809], ["N", 0.6667, 0.6667, 0.4809], ["N", 0.8333, 1.0, 0.4809], ["N", 0.6667, 0.1667, 0.4809], ["N", 0.8333, 0.5, 0.4809], ["N", 0.0, 0.8333, 0.4809], ["N", 1.0, 0.3333, 0.4809], ["Ga", 0.1667, 0.6667, 0.4386], ["Ga", 0.3333, 1.0, 0.4386], ["Ga", 0.1667, 0.1667, 0.4386], ["Ga", 0.3333, 0.5, 0.4386], ["Ga", 0.5, 0.8333, 0.4386], ["Ga", 0.5, 0.3333, 0.4386], ["Ga", 0.6667, 0.6667, 0.4386], ["Ga", 0.8333, 1.0, 0.4386], ["Ga", 0.6667, 0.1667, 0.4386], ["Ga", 0.8333, 0.5, 0.4386], ["Ga", 0.0, 0.8333, 0.4386], ["Ga", 1.0, 0.3333, 0.4386], ["N", 0.0, 0.5, 0.4247], ["N", 0.1667, 0.8333, 0.4247], ["N", 0.0, 0.0, 0.4247], ["N", 0.1667, 0.3333, 0.4247], ["N", 0.3333, 0.6667, 0.4247], ["N", 0.3333, 0.1667, 0.4247], ["N", 0.5, 0.5, 0.4247], ["N", 0.6667, 0.8333, 0.4247], ["N", 0.5, 0.0, 0.4247], ["N", 0.6667, 0.3333, 0.4247], ["N", 0.8333, 0.6667, 0.4247], ["N", 0.8333, 0.1667, 0.4247], ["Ga", 0.0, 0.5, 0.3824], ["Ga", 0.1667, 0.8333, 0.3824], ["Ga", 0.0, 0.0, 0.3824], ["Ga", 0.1667, 0.3333, 0.3824], ["Ga", 0.3333, 0.6667, 0.3824], ["Ga", 0.3333, 0.1667, 0.3824], ["Ga", 0.5, 0.5, 0.3824], ["Ga", 0.6667, 0.8333, 0.3824], ["Ga", 0.5, 0.0, 0.3824], ["Ga", 0.6667, 0.3333, 0.3824], ["Ga", 0.8333, 0.6667, 0.3824], ["Ga", 0.8333, 0.1667, 0.3824], ["N", 0.1667, 0.6667, 0.3685], ["N", 0.3333, 1.0, 0.3685], ["N", 0.1667, 0.1667, 0.3685], ["N", 0.3333, 0.5, 0.3685], ["N", 0.5, 0.8333, 0.3685], ["N", 0.5, 0.3333, 0.3685], ["N", 0.6667, 0.6667, 0.3685], ["N", 0.8333, 1.0, 0.3685], ["N", 0.6667, 0.1667, 0.3685], ["N", 0.8333, 0.5, 0.3685], ["N", 0.0, 0.8333, 0.3685], ["N", 1.0, 0.3333, 0.3685], ["H", 0.3333, 1.0, 0.3465], ["H", 0.1667, 0.1667, 0.3465], ["H", 0.3333, 0.5, 0.3465], ["H", 0.5, 0.8333, 0.3465], ["H", 0.6667, 0.6667, 0.3465], ["H", 0.6667, 0.1667, 0.3465], ["H", 0.8333, 0.5, 0.3465], ["H", 0.0, 0.8333, 0.3465], ["H", 1.0, 0.3333, 0.3465], ["Ga", 0.9989, 0.5043, 0.0009], ["Ga", 0.168, 0.8369, 0.9988], ["Ga", 0.0012, 0.002, 0.999], ["Ga", 0.1676, 0.3372, 0.0006], ["Ga", 0.3312, 0.6677, 0.0013], ["Ga", 0.3315, 0.1688, 0.999], ["Ga", 0.4946, 0.4971, 0.0028], ["Ga", 0.6606, 0.8286, 0.9996], ["Ga", 0.5072, 0.0006, 0.0007], ["Ga", 0.6608, 0.3308, 0.9978], ["Ga", 0.8318, 0.6718, 0.9985], ["Ga", 0.8371, 0.1739, 0.9995], ["N", 0.166, 0.6693, 0.0139], ["N", 0.3372, 0.0036, 0.0125], ["N", 0.1668, 0.1699, 0.0135], ["N", 0.3291, 0.5016, 0.0155], ["N", 0.4986, 0.8307, 0.0152], ["N", 0.4986, 0.3324, 0.014], ["N", 0.665, 0.6652, 0.0144], ["N", 0.8302, 0.0004, 0.0115], ["N", 0.671, 0.1717, 0.0136], ["N", 0.8286, 0.5003, 0.012], ["N", 0.0016, 0.8365, 0.0134], ["N", 0.001, 0.3374, 0.0143], ["Ga", 0.1669, 0.6674, 0.0562], ["Ga", 0.3338, 0.0005, 0.0554], ["Ga", 0.1671, 0.1672, 0.0559], ["Ga", 0.3323, 0.5003, 0.057], ["Ga", 0.5, 0.8328, 0.0567], ["Ga", 0.5001, 0.3327, 0.0561], ["Ga", 0.6672, 0.6668, 0.0562], ["Ga", 0.8327, 0.9999, 0.0553], ["Ga", 0.6675, 0.1679, 0.0559], ["Ga", 0.8318, 0.4999, 0.0552], ["Ga", 0.0004, 0.8336, 0.0556], ["Ga", 0.0003, 0.3339, 0.0564], ["N", 0.0, 0.5, 0.0701], ["N", 0.1667, 0.8333, 0.0701], ["N", 0.0, 0.0, 0.0701], ["N", 0.1667, 0.3333, 0.0701], ["N", 0.3333, 0.6667, 0.0701], ["N", 0.3333, 0.1667, 0.0701], ["N", 0.5, 0.5, 0.0701], ["N", 0.6667, 0.8333, 0.0701], ["N", 0.5, 0.0, 0.0701], ["N", 0.6667, 0.3333, 0.0701], ["N", 0.8333, 0.6667, 0.0701], ["N", 0.8333, 0.1667, 0.0701], ["Ga", 0.0, 0.5, 0.1124], ["Ga", 0.1667, 0.8333, 0.1124], ["Ga", 0.0, 0.0, 0.1124], ["Ga", 0.1667, 0.3333, 0.1124], ["Ga", 0.3333, 0.6667, 0.1124], ["Ga", 0.3333, 0.1667, 0.1124], ["Ga", 0.5, 0.5, 0.1124], ["Ga", 0.6667, 0.8333, 0.1124], ["Ga", 0.5, 0.0, 0.1124], ["Ga", 0.6667, 0.3333, 0.1124], ["Ga", 0.8333, 0.6667, 0.1124], ["Ga", 0.8333, 0.1667, 0.1124], ["N", 0.1667, 0.6667, 0.1263], ["N", 0.3333, 1.0, 0.1263], ["N", 0.1667, 0.1667, 0.1263], ["N", 0.3333, 0.5, 0.1263], ["N", 0.5, 0.8333, 0.1263], ["N", 0.5, 0.3333, 0.1263], ["N", 0.6667, 0.6667, 0.1263], ["N", 0.8333, 1.0, 0.1263], ["N", 0.6667, 0.1667, 0.1263], ["N", 0.8333, 0.5, 0.1263], ["N", 0.0, 0.8333, 0.1263], ["N", 1.0, 0.3333, 0.1263], ["Ga", 0.1667, 0.6667, 0.1686], ["Ga", 0.3333, 1.0, 0.1686], ["Ga", 0.1667, 0.1667, 0.1686], ["Ga", 0.3333, 0.5, 0.1686], ["Ga", 0.5, 0.8333, 0.1686], ["Ga", 0.5, 0.3333, 0.1686], ["Ga", 0.6667, 0.6667, 0.1686], ["Ga", 0.8333, 1.0, 0.1686], ["Ga", 0.6667, 0.1667, 0.1686], ["Ga", 0.8333, 0.5, 0.1686], ["Ga", 0.0, 0.8333, 0.1686], ["Ga", 1.0, 0.3333, 0.1686], ["N", 0.0, 0.5, 0.1825], ["N", 0.1667, 0.8333, 0.1825], ["N", 0.0, 0.0, 0.1825], ["N", 0.1667, 0.3333, 0.1825], ["N", 0.3333, 0.6667, 0.1825], ["N", 0.3333, 0.1667, 0.1825], ["N", 0.5, 0.5, 0.1825], ["N", 0.6667, 0.8333, 0.1825], ["N", 0.5, 0.0, 0.1825], ["N", 0.6667, 0.3333, 0.1825], ["N", 0.8333, 0.6667, 0.1825], ["N", 0.8333, 0.1667, 0.1825], ["Ga", 0.0, 0.5, 0.2248], ["Ga", 0.1667, 0.8333, 0.2248], ["Ga", 0.0, 0.0, 0.2248], ["Ga", 0.1667, 0.3333, 0.2248], ["Ga", 0.3333, 0.6667, 0.2248], ["Ga", 0.3333, 0.1667, 0.2248], ["Ga", 0.5, 0.5, 0.2248], ["Ga", 0.6667, 0.8333, 0.2248], ["Ga", 0.5, 0.0, 0.2248], ["Ga", 0.6667, 0.3333, 0.2248], ["Ga", 0.8333, 0.6667, 0.2248], ["Ga", 0.8333, 0.1667, 0.2248], ["N", 0.1667, 0.6667, 0.2387], ["N", 0.3333, 1.0, 0.2387], ["N", 0.1667, 0.1667, 0.2387], ["N", 0.3333, 0.5, 0.2387], ["N", 0.5, 0.8333, 0.2387], ["N", 0.5, 0.3333, 0.2387], ["N", 0.6667, 0.6667, 0.2387], ["N", 0.8333, 1.0, 0.2387], ["N", 0.6667, 0.1667, 0.2387], ["N", 0.8333, 0.5, 0.2387], ["N", 0.0, 0.8333, 0.2387], ["N", 1.0, 0.3333, 0.2387], ["H", 0.3333, 1.0, 0.2608], ["H", 0.1667, 0.1667, 0.2608], ["H", 0.3333, 0.5, 0.2608], ["H", 0.5, 0.8333, 0.2608], ["H", 0.6667, 0.6667, 0.2608], ["H", 0.6667, 0.1667, 0.2608], ["H", 0.8333, 0.5, 0.2608], ["H", 0.0, 0.8333, 0.2608], ["H", 1.0, 0.3333, 0.2608], ["O", 0.869, 0.1738, 0.6424], ["Er", 0.7918, 0.2525, 0.6812], ["Si", 0.7923, 0.7423, 0.7365], ["O", 0.0258, 0.0477, 0.6492], ["O", 0.8242, 0.363, 0.7921], ["O", 0.8299, 0.9846, 0.9217], ["O", 0.5929, 0.3786, 0.8041], ["O", 0.3129, 0.2454, 0.7566], ["O", 0.0477, 0.3898, 0.9135], ["O", 0.1073, 0.0757, 0.718], ["O", 0.5046, 0.4743, 0.6447], ["Si", 0.756, 0.2002, 0.8619], ["O", 0.1131, 0.1413, 0.9076], ["Si", 0.6438, 0.3586, 0.7118], ["O", 0.7581, 0.045, 0.8003], ["O", 0.9745, 0.8722, 0.911], ["O", 0.6218, 0.6286, 0.7351], ["O", 0.0101, 0.2387, 0.6882], ["O", 0.559, 0.7677, 0.8569], ["Si", 0.4749, 0.6366, 0.95], ["Er", 0.9538, 0.6445, 0.6743], ["O", 0.5026, 0.8471, 0.7946], ["O", 0.5422, 0.8882, 0.9072], ["O", 0.1219, 0.8423, 0.6507], ["Er", 0.0612, 0.0009, 0.8654], ["Si", 0.5796, 0.4961, 0.8245], ["O", 0.0773, 0.7339, 0.7363], ["Si", 0.2607, 0.3572, 0.8411], ["O", 0.0412, 0.148, 0.7674], ["Si", 0.6744, 0.2886, 0.8069], ["O", 0.4457, 0.4886, 0.9642], ["O", 0.1718, 0.6487, 0.8467], ["O", 0.6272, 0.7649, 0.9607], ["Si", 0.2162, 0.7703, 0.7168], ["O", 0.8819, 0.7208, 0.7629], ["O", 0.1397, 0.6461, 0.6936], ["Er", 0.8991, 0.1044, 0.7271], ["Si", 0.4749, 0.2176, 0.9396], ["O", 0.6209, 0.2906, 0.9583], ["O", 0.5956, 0.207, 0.7001], ["O", 0.1309, 0.9665, 0.7674], ["O", 0.6633, 0.0326, 0.8598], ["O", 0.1714, 0.4197, 0.8246], ["O", 0.1654, 0.1893, 0.8384], ["Er", 0.9777, 0.1644, 0.8118], ["O", 0.1515, 0.356, 0.9602], ["O", 0.7462, 0.2497, 0.8947], ["O", 0.3815, 0.5797, 0.7662], ["O", 0.6891, 0.2807, 0.8432], ["Si", 0.0111, 0.1854, 0.6562], ["O", 0.0272, 0.0272, 0.9605], ["Er", 0.4921, 0.4424, 0.7639], ["O", 0.1832, 0.7298, 0.9008], ["Si", 0.0178, 0.3679, 0.9474], ["Si", 0.5341, 0.8825, 0.8723], ["O", 0.6776, 0.8331, 0.6473], ["O", 0.488, 0.6042, 0.9168], ["O", 0.5471, 0.9804, 0.6499], ["Si", 0.1578, 0.1146, 0.752], ["O", 0.3895, 0.8784, 0.8635], ["O", 0.179, 0.8233, 0.9595], ["Er", 0.1996, 0.0243, 0.6798], ["Si", 0.2558, 0.5505, 0.7436], ["Si", 0.6111, 0.0123, 0.7846], ["O", 0.409, 0.4174, 0.8257], ["O", 0.7856, 0.8827, 0.743], ["O", 0.626, 0.0064, 0.7504], ["O", 0.3552, 0.6752, 0.9598], ["O", 0.5428, 0.7786, 0.6929], ["O", 0.9822, 0.4812, 0.6498], ["O", 0.8053, 0.5829, 0.9073], ["O", 0.9016, 0.9639, 0.8352], ["O", 0.3137, 0.7264, 0.7368], ["O", 0.8729, 0.2258, 0.9587], ["O", 0.9151, 0.2583, 0.8515], ["Er", 0.2946, 0.3514, 0.9218], ["O", 0.4761, 0.3225, 0.9138], ["Er", 0.5488, 0.7922, 0.74], ["O", 0.8102, 0.46, 0.702], ["O", 0.1515, 0.8793, 0.8586], ["Er", 0.897, 0.4527, 0.7501], ["Er", 0.6881, 0.8346, 0.8201], ["O", 0.3405, 0.192, 0.959], ["Si", 0.9905, 0.0158, 0.927], ["O", 0.2592, 0.4772, 0.7148], ["Er", 0.1812, 0.4952, 0.6731], ["Er", 0.2443, 0.6519, 0.8007], ["Si", 0.5131, 0.3407, 0.6582], ["Er", 0.6644, 0.4001, 0.8876], ["O", 0.3364, 0.6355, 0.6463], ["O", 0.8692, 0.2808, 0.7279], ["O", 0.6507, 0.5227, 0.855], ["Si", 0.2197, 0.7876, 0.867], ["O", 0.3639, 0.1961, 0.651], ["O", 0.7994, 0.65, 0.647], ["O", 0.5475, 0.4072, 0.6916], ["O", 0.5466, 0.9794, 0.9635], ["O", 0.6425, 0.3246, 0.6459], ["Si", 0.0561, 0.7986, 0.7669], ["Er", 0.7407, 0.7345, 0.9223], ["Er", 0.3607, 0.8626, 0.9341], ["O", 0.2828, 0.9247, 0.7052], ["O", 0.4615, 0.0833, 0.923], ["Er", 0.0932, 0.4491, 0.8692], ["O", 0.843, 0.7352, 0.7036], ["O", 0.1513, 0.3207, 0.6427], ["Si", 0.6188, 0.9115, 0.67], ["O", 0.119, 0.5074, 0.7635], ["O", 0.6238, 0.6249, 0.8027], ["O", 0.8432, 0.6953, 0.9593], ["O", 0.7384, 0.0318, 0.6903], ["O", 0.1126, 0.7366, 0.7913], ["Er", 0.9997, 0.6851, 0.9316], ["O", 0.2634, 0.4022, 0.8751], ["Er", 0.6435, 0.6532, 0.6764], ["O", 0.5723, 0.1285, 0.7964], ["O", 0.6465, 0.3934, 0.7456], ["O", 0.0073, 0.5025, 0.9599], ["Er", 0.6937, 0.0841, 0.9293]]}, "definitions": "The barrier for holes is the channel's valence edge less the insulator's, and that for electrons is the insulator's conduction edge less the channel's. By our own rule, the glass's valence edge passes over one filled level for every 20 anions, which in oxides usually puts it 0.2 to 0.7 eV under the highest, and with nitrogen can put it further. Its conduction edge passes over up to as many empty levels that are spread over fewer than ten atoms.", "run_times": ["r²SCAN and HSE06 on the channel's crystal in our DFT code (4 atoms): 11 s on 16 vCPUs (Intel Xeon).", "melt, quench and vibrations of the glass with PET-MAD, 6 runs (110 atoms): 1,765 to 1,879 s each on 4 vCPUs (AMD EPYC).", "r²SCAN relaxation of the glass in our DFT code, 6 runs (110 atoms): 159 to 420 s each on 16 vCPUs (AMD EPYC, Intel Xeon).", "levels of the glass in our DFT code, once with HSE06 and twice with dielectric-dependent PBE0, 6 runs (110 atoms): 327 to 532 s each on 16 vCPUs (AMD EPYC, Intel Xeon).", "melt and quench of the insulator on the channel with PET-MAD, 10 runs (287 atoms): 1,208 to 2,146 s each on 16 vCPUs (AMD EPYC, Intel Xeon).", "r²SCAN relaxation of the stack in our DFT code, 10 runs (377 atoms): 475 to 1,125 s each on 16 vCPUs (AMD EPYC, Intel Xeon)."]}